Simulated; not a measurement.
{"formula": "Ba2InAlTe5", "space_group": "Cmc2_1", "property": "lattice thermal conductivity", "of": {"temperature_K": 600}, "method": {"name": "the phonons' Boltzmann equation with three-phonon, four-phonon and isotope scattering, and wave-like tunnelling between branches, on forces from r²SCAN+rVV10", "program": "The DFT code, phono3py 4.13 and FourPhonon 1.3, with our own scripts for the force constants", "known_error": "In our tests near 300 K, some in PBEsol, crystals that were too anharmonic for this method or had imaginary modes came out at 0.3 to 4 times the measured value."}, "notes": ["The crystal is taken as perfectly ordered, and any mixing of its elements on one kind of site, as in a solid solution, would usually lower the conductivity, and greatly if their masses differ widely.", "An element's sites are numbered in the order in which the structure lists them.", "Wavevectors q are in the reciprocal axes of the conventional cell. After ≡ comes the shortest equivalent one.", "The values leave out spin–orbit coupling.", "The remaining notes are on the crystal's structure and ground state.", "Without spin–orbit coupling, a narrow gap in r²SCAN+rVV10 of a compound of Sb, Te, Hg or Tl can be too wide as well as too narrow.", "With spin–orbit coupling a gap in r²SCAN+rVV10 is usually too narrow, so it needn't be nearer the real one than the gap without."], "caution": "Some of these results are doubtful; see the notes after them.", "structure": {"cell": {"a": 4.383, "b": 21.186, "c": 13.645}, "sites": [["Ba", "4a", 0, 0.1143, 0], ["Ba", "4a", 0, 0.1195, 0.3861], ["In", "4a", 0, 0.2279, 0.6598], ["Al", "4a", 0, 0.4344, 0.2364], ["Te", "4a", 0, 0.043, 0.6301], ["Te", "4a", 0, 0.2813, 0.0152], ["Te", "4a", 0, 0.3153, 0.301], ["Te", "4a", 0, 0.3581, 0.692], ["Te", "4a", 0, 0.4946, 0.4012]], "relaxed_in": "r²SCAN+rVV10", "starting_structure": "a calculated one from the Alexandria database"}, "values": {"conductivity_W_per_m_K": null}, "ground_state": {"method": "r²SCAN+rVV10", "program": "dft", "energy_above_hull_meV_per_atom": 40, "magnetic_order": "none"}, "notes_on_the_results": {"notes": ["The conductivity isn't settled, since in displacements as large as thermal motion's at 600 K the cubic forces are 31.0% of the harmonic ones, and we trust force constants of the lattice at rest only up to 30%. The fitted force constants give no imaginary phonon.", "Its phonons' widths are on average 9.0% of their frequencies, where we trust this perturbation theory only up to 8%. The solution itself came to 0.45 W/(m K), as a mean over directions. That and the figures below may be far off, and count as no values. In our tests, crystals that were too anharmonic mostly came out at 0.4 to 0.9 times their measured conductivities, but CuI at 4 times. The force constants were fitted to the forces in 78 randomly displaced supercells, with Born charges found by perturbation theory with r²SCAN.", "By direction, the solution came to 0.72 W/(m K) along a, 0.27 along b and 0.36 along c.", "The heat capacity is 1.17 MJ/(m³ K). In displacements as large as classical thermal motion's, the cubic forces are 31% of the harmonic ones. The strongest bonds set that figure, which says little of a loosely held atom. Over all the modes, most of which carry little heat, the phonons' widths are on average 9.0% of their frequencies. Four-phonon collisions make 21% of the scattering of those that carry the heat.", "Half of the heat is carried by phonons below 31 cm⁻¹, and nine tenths below 102, in a spectrum that reaches 348 and whose widest gap runs from 167 to 258. Half is carried by free paths of over 3.5 nm, in modes that hold 1.7% of the heat capacity. Half is carried by phonons that are faster than 1.4 km/s, and half by those that live longer than 2.7 ps. These medians follow whichever modes still carry the heat, so more scattering can raise them. Those figures are of the mean over directions. In the worst one, half of the heat is carried by modes that hold 0.18% of the heat capacity, and the carriers' velocities have a median component that way of 0.98 km/s, and their lifetimes a median of 4.8 ps. In the best, those are 2.9%, 1.1 km/s and 1.8 ps.", "By frequency, in steps of 50 cm⁻¹ from zero, the shares of the heat are 67, 23, 3, 0, 0 and 3%, with 4% above 300. By branch, counted from the lowest at each wavevector, the first 6 carry 23, 14, 14, 5, 4 and 2%, and the other 48 together 38%.", "These are the 8 modes with the largest shares of the heat on this mesh of 390 wavevectors, each with its number of equivalent wavevectors, its frequency, speed and lifetime, and their joint share: branch 3 at q = (1/13, 0, 0), ×2, 21 cm⁻¹, 3.5 km/s, 9.4 ps, 3.2%; branch 3 at q = (0, 0, 1/5), ×2, 15 cm⁻¹, 3.0 km/s, 16 ps, 3.1%; branch 1 at q = (1/13, 0, 0), ×2, 11 cm⁻¹, 1.9 km/s, 27 ps, 2.7%; branch 1 at q = (0, 0, 1/5), ×2, 8 cm⁻¹, 1.6 km/s, 49 ps, 2.6%; branch 3 at q = (1/13, 1/3, 0), ×4, 26 cm⁻¹, 3.1 km/s, 6.2 ps, 2.6%; branch 1 at q = (0, 1/3, 0), ×2, 8 cm⁻¹, 1.5 km/s, 37 ps, 2.1%; branch 2 at q = (1/13, 1/3, 1/5), ×8, 16 cm⁻¹, 1.6 km/s, 9.6 ps, 2.0%; branch 1 at q = (0, 1/3, 1/5), ×4, 10 cm⁻¹, 1.4 km/s, 21 ps, 1.6%. The modes nearest Γ also stand for the longer waves that the mesh misses, so their shares, and those of the lowest frequencies, depend on the mesh. The four-phonon rates are sampled at random, so the lifetime and share of a mode that is scattered mostly that way can be far off.", "It would be 20% higher without four-phonon scattering, the same with one isotope of each element, and 1% lower by relaxation times, which treat every collision as resisting the flow. Tunnelling between modes gives 44% of it, or 0.20 W/(m K), which is left out of the shares of the heat above. Our own correction for the longest sound waves, which phono3py's mesh samples poorly, gives 7% of the conductivity. In grains of 100 nm, whose walls scatter every phonon, it is 0.42 W/(m K), or 93% as much. That includes 0.20 W/(m K) of tunnelling, which was calculated again with the walls' scattering added to the modes' widths. Of the heat in those grains, tunnelling aside, half is carried below 34 cm⁻¹ and nine tenths below 111, and the lowest three branches carry 45%. With tunnelling, the conductivity within such a grain is 0.69 W/(m K) along a, 0.25 along b and 0.33 along c. Tunnelling isn't calculated again for the mean values without four-phonon scattering and with one isotope of each element, but is held at 0.20 W/(m K).", "By the fitted force constants, the lowest optical mode at Γ is 19 cm⁻¹, moving the atoms mostly along a, with 97% of its kinetic energy on Te (79% on Te3 and 12% on Te2); and the lowest mode of the waves that double the cell, at the zone-boundary point q = (1, 0, 0) ≡ (0, 1, 0), is 18 cm⁻¹, moving the atoms mostly along a, with 95% of its kinetic energy on Te (73% on Te3 and 15% on Te2). Under 40 cm⁻¹ the fit can be off by tens of cm⁻¹, and can hide a weak instability. A mode can be low because its atoms are heavy, so these shares needn't show which atom is held most loosely.", "At 600 K its phonons are strongly damped. Heat then also shifts their frequencies, which is left out, and can change the value by a third or more.", "A separate calculation of its harmonic spectrum, by frozen waves, found no imaginary mode at its own wavevectors."]}, "run_times": {"this_property": ["Drawing of randomly displaced supercells: 2 s on 4 vCPUs (AMD EPYC).", "r²SCAN+rVV10 single point, 82 runs: from 17 s (72 atoms, 2 k-points) to 2.6 min (90 atoms, 2×2×2 k-mesh) on 16 vCPUs (Intel Xeon), summing to 66 min.", "r²SCAN DFPT permittivity and Born charges with their ground state (18 atoms, 40 k-points, further k-points of its own for the field's response): 3.5 min on 16 vCPUs (Intel Xeon).", "phono3py and FourPhonon, phonon Boltzmann transport with three-phonon scattering and randomly sampled four-phonon processes, after a fit of force constants to given forces (18 atoms, 390 three-phonon q-points): 4.6 min on 16 vCPUs (AMD EPYC).", "Together these used 20 vCPU-hours."]}}